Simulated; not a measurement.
{"formula": "NaCoH2BP2O9", "space_group": "P2_1/c", "property": "infrared spectrum", "method": {"name": "r²SCAN+U (U = 2.3 eV on Co), from the harmonic vibrations at Γ and the Born charges, with those charges from Berry phases, and with the electronic permittivity in HSE06", "program": "dft", "known_error": "In our tests of r²SCAN on 200 measured infrared and Raman lines of 41 crystals, half of the frequencies were within 1.6% and nine in ten within 7%, soft ones worst, but no intensity was compared with a measurement; none of those tests was on a magnet."}, "notes": ["In our tests HSE06's electronic permittivity was 5% below the measured one in MnO, and 7 to 25% below PBEsol+U's in four oxides.", "By symmetry, the optical modes are 48Ag + 48Bg, seen in Raman spectra alone; and 47Au + 46Bu, seen in infrared spectra alone.", "Only a few kinds of bond are examined in naming a mode's motion, so it may also stretch others.", "The lines are at their harmonic, transverse frequencies. Stability away from Γ wasn't calculated. Intensities are areas, averaged over directions and for a mole of the formula as it's written. A relative one has the largest as 100, and is null where symmetry forbids the line. Brackets give the direction of the field that is absorbed. Only the main shares of the kinetic energy are given.", "The remaining notes are on the crystal's structure and ground state.", "In our tests on oxides, the gap in r²SCAN with a U missed measured ones by 0.5 eV on average, and was about as often too wide as too narrow.", "r²SCAN+U can choose the wrong magnetic order, or give one to a crystal that really has none."], "caution": "Some of these results are doubtful; see the notes after them.", "structure": {"cell": {"a": 6.52, "b": 11.348, "c": 9.622, "beta": 107.44}, "sites": [["Na", "4e", 0.0722, 0.187, 0.0527], ["Co", "4e", 0.3815, 0.0758, 0.5992], ["H", "4e", 0.2597, 0.6718, 0.709], ["H", "4e", 0.423, 0.6391, 0.2271], ["B", "4e", 0.2681, 0.5468, 0.3488], ["P", "4e", 0.077, 0.5627, 0.8166], ["P", "4e", 0.4684, 0.1733, 0.9332], ["O", "4e", 0.0324, 0.5481, 0.2748], ["O", "4e", 0.0702, 0.1143, 0.605], ["O", "4e", 0.1046, 0.6557, 0.7014], ["O", "4e", 0.301, 0.5301, 0.9123], ["O", "4e", 0.3065, 0.6441, 0.4541], ["O", "4e", 0.3177, 0.066, 0.9285], ["O", "4e", 0.3642, 0.2248, 0.4835], ["O", "4e", 0.3951, 0.5579, 0.2486], ["O", "4e", 0.4926, 0.6934, 0.7137]], "relaxed_in": "r²SCAN+U (U = 2.3 eV on Co)", "starting_structure": "a calculated one from the Materials Project"}, "values": {"infrared_active_lines": 93, "strongest_line_cm-1": 2857, "its_intensity_km_per_mol": 2993, "total_intensity_km_per_mol": 14061, "highest_polar_longitudinal_frequency_cm-1": 3592, "lines": [{"frequency_cm-1": 55, "symmetry": "Au (∥ b)", "relative_intensity": 0, "raman_active": false, "kinetic_energy": "O 44%, Co 22%, P 18%", "motion": "shifts H₄B₂P₄O₁₈ groups"}, {"frequency_cm-1": 77, "symmetry": "Ag", "relative_intensity": null, "raman_active": true, "kinetic_energy": "O 61%, P 18%", "motion": "turns H₄B₂P₄O₁₈ groups"}, {"frequency_cm-1": 83, "symmetry": "Au (∥ b)", "relative_intensity": 0, "raman_active": false, "kinetic_energy": "O 48%, Co 20%, P 19%", "motion": "shifts H₄B₂P₄O₁₈ groups"}, {"frequency_cm-1": 90, "symmetry": "Bg", "relative_intensity": null, "raman_active": true, "kinetic_energy": "O 69%"}, {"frequency_cm-1": 98, "symmetry": "Bu (⊥ b)", "relative_intensity": 0, "raman_active": false, "kinetic_energy": "O 49%, Na 27%, Co 15%", "motion": "bends H₄B₂P₄O₁₈ groups"}, {"frequency_cm-1": 99, "symmetry": "Ag", "relative_intensity": null, "raman_active": true, "kinetic_energy": "O 57%, Na 21%"}, {"frequency_cm-1": 109, "symmetry": "Ag", "relative_intensity": null, "raman_active": true, "kinetic_energy": "Na 52%, O 25%"}, {"frequency_cm-1": 111, "symmetry": "Bg", "relative_intensity": null, "raman_active": true, "kinetic_energy": "O 50%, Co 23%, P 18%", "motion": "turns H₄B₂P₄O₁₈ groups"}, {"frequency_cm-1": 114, "symmetry": "Bg", "relative_intensity": null, "raman_active": true, "kinetic_energy": "O 40%, Na 24%, Co 22%"}, {"frequency_cm-1": 115, "symmetry": "Au (∥ b)", "relative_intensity": 0, "raman_active": false, "kinetic_energy": "O 69%", "motion": "bends H₄B₂P₄O₁₈ groups"}, {"frequency_cm-1": 118, "symmetry": "Bg", "relative_intensity": null, "raman_active": true, "kinetic_energy": "Na 78%"}, {"frequency_cm-1": 119, "symmetry": "Au (∥ b)", "relative_intensity": 0, "raman_active": false, "kinetic_energy": "O 41%, Na 39%"}, {"frequency_cm-1": 124, "symmetry": "Bu (⊥ b)", "relative_intensity": 0, "raman_active": false, "kinetic_energy": "O 55%, P 25%", "motion": "shifts H₄B₂P₄O₁₈ groups"}, {"frequency_cm-1": 128, "symmetry": "Ag", "relative_intensity": null, "raman_active": true, "kinetic_energy": "O 38%, Na 33%"}, {"frequency_cm-1": 135, "symmetry": "Bu (⊥ b)", "relative_intensity": 0, "raman_active": false, "kinetic_energy": "Na 50%, O 26%, Co 16%"}, {"frequency_cm-1": 138, "symmetry": "Ag", "relative_intensity": null, "raman_active": true, "kinetic_energy": "Co 44%, O 43%"}, {"frequency_cm-1": 142, "symmetry": "Au (∥ b)", "relative_intensity": 0, "raman_active": false, "kinetic_energy": "Na 55%, O 26%"}, {"frequency_cm-1": 143, "symmetry": "Bu (⊥ b)", "relative_intensity": 1, "raman_active": false, "kinetic_energy": "O 49%, Na 39%"}, {"frequency_cm-1": 148, "symmetry": "Bg", "relative_intensity": null, "raman_active": true, "kinetic_energy": "O 52%, Co 20%, Na 17%"}, {"frequency_cm-1": 150, "symmetry": "Ag", "relative_intensity": null, "raman_active": true, "kinetic_energy": "O 45%, Na 40%"}, {"frequency_cm-1": 152, "symmetry": "Bu (⊥ b)", "relative_intensity": 0, "raman_active": false, "kinetic_energy": "O 63%, Co 20%", "motion": "bends H₄B₂P₄O₁₈ groups"}, {"frequency_cm-1": 158, "symmetry": "Au (∥ b)", "relative_intensity": 0, "raman_active": false, "kinetic_energy": "O 79%", "motion": "bends H₄B₂P₄O₁₈ groups"}, {"frequency_cm-1": 158, "symmetry": "Bg", "relative_intensity": null, "raman_active": true, "kinetic_energy": "O 42%, Co 29%, Na 18%"}, {"frequency_cm-1": 163, "symmetry": "Bu (⊥ b)", "relative_intensity": 0, "raman_active": false, "kinetic_energy": "O 50%, Na 30%", "motion": "bends H₄B₂P₄O₁₈ groups"}, {"frequency_cm-1": 166, "symmetry": "Ag", "relative_intensity": null, "raman_active": true, "kinetic_energy": "O 60%, Co 16%"}, {"frequency_cm-1": 167, "symmetry": "Au (∥ b)", "relative_intensity": 0, "raman_active": false, "kinetic_energy": "O 59%, Na 20%", "motion": "bends H₄B₂P₄O₁₈ groups"}, {"frequency_cm-1": 167, "symmetry": "Bg", "relative_intensity": null, "raman_active": true, "kinetic_energy": "O 68%, Co 19%", "motion": "bends H₄B₂P₄O₁₈ groups"}, {"frequency_cm-1": 170, "symmetry": "Bu (⊥ b)", "relative_intensity": 0, "raman_active": false, "kinetic_energy": "O 53%, Na 32%", "motion": "bends H₄B₂P₄O₁₈ groups"}, {"frequency_cm-1": 171, "symmetry": "Bg", "relative_intensity": null, "raman_active": true, "kinetic_energy": "O 52%, Na 34%"}, {"frequency_cm-1": 172, "symmetry": "Au (∥ b)", "relative_intensity": 0, "raman_active": false, "kinetic_energy": "O 43%, Na 40%"}, {"frequency_cm-1": 180, "symmetry": "Ag", "relative_intensity": null, "raman_active": true, "kinetic_energy": "Na 40%, O 37%"}, {"frequency_cm-1": 188, "symmetry": "Au (∥ b)", "relative_intensity": 0, "raman_active": false, "kinetic_energy": "O 50%, Co 33%"}, {"frequency_cm-1": 188, "symmetry": "Bu (⊥ b)", "relative_intensity": 2, "raman_active": false, "kinetic_energy": "O 64%, Co 30%", "motion": "bends H₄B₂P₄O₁₈ groups"}, {"frequency_cm-1": 189, "symmetry": "Bg", "relative_intensity": null, "raman_active": true, "kinetic_energy": "O 54%, Co 24%", "motion": "bends H₄B₂P₄O₁₈ groups"}, {"frequency_cm-1": 192, "symmetry": "Bu (⊥ b)", "relative_intensity": 3, "raman_active": false, "kinetic_energy": "O 39%, Co 34%, Na 20%"}, {"frequency_cm-1": 193, "symmetry": "Ag", "relative_intensity": null, "raman_active": true, "kinetic_energy": "O 57%, Co 16%"}, {"frequency_cm-1": 197, "symmetry": "Au (∥ b)", "relative_intensity": 0, "raman_active": false, "kinetic_energy": "O 37%, Na 26%, Co 24%"}, {"frequency_cm-1": 203, "symmetry": "Bg", "relative_intensity": null, "raman_active": true, "kinetic_energy": "O 54%, Co 18%", "motion": "bends H₄B₂P₄O₁₈ groups"}, {"frequency_cm-1": 203, "symmetry": "Bu (⊥ b)", "relative_intensity": 0, "raman_active": false, "kinetic_energy": "Na 52%, O 37%"}, {"frequency_cm-1": 206, "symmetry": "Ag", "relative_intensity": null, "raman_active": true, "kinetic_energy": "Co 34%, Na 32%, O 29%"}, {"frequency_cm-1": 210, "symmetry": "Bg", "relative_intensity": null, "raman_active": true, "kinetic_energy": "O 52%, Na 27%"}, {"frequency_cm-1": 210, "symmetry": "Ag", "relative_intensity": null, "raman_active": true, "kinetic_energy": "O 59%, Co 15%"}, {"frequency_cm-1": 216, "symmetry": "Bg", "relative_intensity": null, "raman_active": true, "kinetic_energy": "O 47%, Na 33%"}, {"frequency_cm-1": 217, "symmetry": "Au (∥ b)", "relative_intensity": 0, "raman_active": false, "kinetic_energy": "O 50%, Na 28%, Co 18%"}, {"frequency_cm-1": 217, "symmetry": "Ag", "relative_intensity": null, "raman_active": true, "kinetic_energy": "O 70%", "motion": "bends H₄B₂P₄O₁₈ groups"}, {"frequency_cm-1": 229, "symmetry": "Au (∥ b)", "relative_intensity": 3, "raman_active": false, "kinetic_energy": "O 40%, Co 34%, Na 18%"}, {"frequency_cm-1": 231, "symmetry": "Bu (⊥ b)", "relative_intensity": 2, "raman_active": false, "kinetic_energy": "O 62%, Co 30%", "motion": "bends H₄B₂P₄O₁₈ groups"}, {"frequency_cm-1": 232, "symmetry": "Ag", "relative_intensity": null, "raman_active": true, "kinetic_energy": "Co 57%, O 37%"}, {"frequency_cm-1": 235, "symmetry": "Ag", "relative_intensity": null, "raman_active": true, "kinetic_energy": "O 78%", "motion": "bends H₄B₂P₄O₁₈ groups"}, {"frequency_cm-1": 235, "symmetry": "Bu (⊥ b)", "relative_intensity": 3, "raman_active": false, "kinetic_energy": "O 50%, Co 34%"}, {"frequency_cm-1": 237, "symmetry": "Bg", "relative_intensity": null, "raman_active": true, "kinetic_energy": "O 45%, Co 34%"}, {"frequency_cm-1": 247, "symmetry": "Au (∥ b)", "relative_intensity": 0, "raman_active": false, "kinetic_energy": "O 63%, Co 22%", "motion": "bends H₄B₂P₄O₁₈ groups"}, {"frequency_cm-1": 252, "symmetry": "Bg", "relative_intensity": null, "raman_active": true, "kinetic_energy": "O 71%, P 17%", "motion": "bends H₄B₂P₄O₁₈ groups"}, {"frequency_cm-1": 253, "symmetry": "Ag", "relative_intensity": null, "raman_active": true, "kinetic_energy": "O 67%, Co 19%", "motion": "bends H₄B₂P₄O₁₈ groups"}, {"frequency_cm-1": 274, "symmetry": "Bg", "relative_intensity": null, "raman_active": true, "kinetic_energy": "O 62%, P 18%, Co 15%", "motion": "bends H₄B₂P₄O₁₈ groups"}, {"frequency_cm-1": 279, "symmetry": "Bu (⊥ b)", "relative_intensity": 2, "raman_active": false, "kinetic_energy": "O 69%, Co 19%", "motion": "bends H₄B₂P₄O₁₈ groups"}, {"frequency_cm-1": 282, "symmetry": "Au (∥ b)", "relative_intensity": 0, "raman_active": false, "kinetic_energy": "O 73%", "motion": "bends H₄B₂P₄O₁₈ groups"}, {"frequency_cm-1": 283, "symmetry": "Bg", "relative_intensity": null, "raman_active": true, "kinetic_energy": "O 83%", "motion": "bends H₄B₂P₄O₁₈ groups"}, {"frequency_cm-1": 285, "symmetry": "Ag", "relative_intensity": null, "raman_active": true, "kinetic_energy": "O 76%, P 15%", "motion": "bends H₄B₂P₄O₁₈ groups"}, {"frequency_cm-1": 286, "symmetry": "Bu (⊥ b)", "relative_intensity": 0, "raman_active": false, "kinetic_energy": "O 78%, P 15%", "motion": "bends H₄B₂P₄O₁₈ groups"}, {"frequency_cm-1": 287, "symmetry": "Ag", "relative_intensity": null, "raman_active": true, "kinetic_energy": "O 87%", "motion": "bends H₄B₂P₄O₁₈ groups"}, {"frequency_cm-1": 295, "symmetry": "Au (∥ b)", "relative_intensity": 0, "raman_active": false, "kinetic_energy": "O 70%", "motion": "bends H₄B₂P₄O₁₈ groups"}, {"frequency_cm-1": 300, "symmetry": "Bg", "relative_intensity": null, "raman_active": true, "kinetic_energy": "O 64%, Co 20%", "motion": "bends H₄B₂P₄O₁₈ groups"}, {"frequency_cm-1": 301, "symmetry": "Au (∥ b)", "relative_intensity": 0, "raman_active": false, "kinetic_energy": "O 74%", "motion": "bends H₄B₂P₄O₁₈ groups"}, {"frequency_cm-1": 307, "symmetry": "Ag", "relative_intensity": null, "raman_active": true, "kinetic_energy": "O 87%", "motion": "bends H₄B₂P₄O₁₈ groups"}, {"frequency_cm-1": 308, "symmetry": "Bu (⊥ b)", "relative_intensity": 1, "raman_active": false, "kinetic_energy": "O 86%", "motion": "bends H₄B₂P₄O₁₈ groups"}, {"frequency_cm-1": 314, "symmetry": "Bg", "relative_intensity": null, "raman_active": true, "kinetic_energy": "O 89%", "motion": "bends H₄B₂P₄O₁₈ groups"}, {"frequency_cm-1": 328, "symmetry": "Bu (⊥ b)", "relative_intensity": 0, "raman_active": false, "kinetic_energy": "O 89%", "motion": "bends H₄B₂P₄O₁₈ groups"}, {"frequency_cm-1": 332, "symmetry": "Au (∥ b)", "relative_intensity": 0, "raman_active": false, "kinetic_energy": "O 94%", "motion": "bends H₄B₂P₄O₁₈ groups"}, {"frequency_cm-1": 342, "symmetry": "Bu (⊥ b)", "relative_intensity": 0, "raman_active": false, "kinetic_energy": "O 77%, P 17%", "motion": "bends H₄B₂P₄O₁₈ groups"}, {"frequency_cm-1": 343, "symmetry": "Ag", "relative_intensity": null, "raman_active": true, "kinetic_energy": "O 79%, P 17%", "motion": "bends H₄B₂P₄O₁₈ groups"}, {"frequency_cm-1": 348, "symmetry": "Au (∥ b)", "relative_intensity": 0, "raman_active": false, "kinetic_energy": "O 78%", "motion": "bends H₄B₂P₄O₁₈ groups"}, {"frequency_cm-1": 351, "symmetry": "Bg", "relative_intensity": null, "raman_active": true, "kinetic_energy": "O 74%", "motion": "bends H₄B₂P₄O₁₈ groups"}, {"frequency_cm-1": 367, "symmetry": "Au (∥ b)", "relative_intensity": 0, "raman_active": false, "kinetic_energy": "O 88%", "motion": "bends H₄B₂P₄O₁₈ groups"}, {"frequency_cm-1": 381, "symmetry": "Bg", "relative_intensity": null, "raman_active": true, "kinetic_energy": "O 85%", "motion": "bends H₄B₂P₄O₁₈ groups"}, {"frequency_cm-1": 383, "symmetry": "Bu (⊥ b)", "relative_intensity": 3, "raman_active": false, "kinetic_energy": "O 84%", "motion": "bends H₄B₂P₄O₁₈ groups"}, {"frequency_cm-1": 390, "symmetry": "Ag", "relative_intensity": null, "raman_active": true, "kinetic_energy": "O 89%", "motion": "bends H₄B₂P₄O₁₈ groups"}, {"frequency_cm-1": 397, "symmetry": "Bu (⊥ b)", "relative_intensity": 0, "raman_active": false, "kinetic_energy": "O 89%", "motion": "bends H₄B₂P₄O₁₈ groups"}, {"frequency_cm-1": 408, "symmetry": "Au (∥ b)", "relative_intensity": 0, "raman_active": false, "kinetic_energy": "O 91%", "motion": "bends H₄B₂P₄O₁₈ groups"}, {"frequency_cm-1": 416, "symmetry": "Bg", "relative_intensity": null, "raman_active": true, "kinetic_energy": "O 82%", "motion": "bends H₄B₂P₄O₁₈ groups"}, {"frequency_cm-1": 417, "symmetry": "Ag", "relative_intensity": null, "raman_active": true, "kinetic_energy": "O 91%", "motion": "bends H₄B₂P₄O₁₈ groups"}, {"frequency_cm-1": 424, "symmetry": "Au (∥ b)", "relative_intensity": 0, "raman_active": false, "kinetic_energy": "O 89%", "motion": "bends H₄B₂P₄O₁₈ groups"}, {"frequency_cm-1": 427, "symmetry": "Bu (⊥ b)", "relative_intensity": 1, "raman_active": false, "kinetic_energy": "O 89%", "motion": "bends H₄B₂P₄O₁₈ groups"}, {"frequency_cm-1": 428, "symmetry": "Bg", "relative_intensity": null, "raman_active": true, "kinetic_energy": "O 86%", "motion": "bends H₄B₂P₄O₁₈ groups"}, {"frequency_cm-1": 429, "symmetry": "Ag", "relative_intensity": null, "raman_active": true, "kinetic_energy": "O 68%, P 16%", "motion": "bends H₄B₂P₄O₁₈ groups"}, {"frequency_cm-1": 448, "symmetry": "Au (∥ b)", "relative_intensity": 0, "raman_active": false, "kinetic_energy": "O 70%, P 22%", "motion": "bends H₄B₂P₄O₁₈ groups"}, {"frequency_cm-1": 449, "symmetry": "Bu (⊥ b)", "relative_intensity": 3, "raman_active": false, "kinetic_energy": "O 70%, P 21%", "motion": "bends H₄B₂P₄O₁₈ groups"}, {"frequency_cm-1": 462, "symmetry": "Ag", "relative_intensity": null, "raman_active": true, "kinetic_energy": "O 87%", "motion": "bends H₄B₂P₄O₁₈ groups"}, {"frequency_cm-1": 467, "symmetry": "Bg", "relative_intensity": null, "raman_active": true, "kinetic_energy": "O 88%", "motion": "bends H₄B₂P₄O₁₈ groups"}, {"frequency_cm-1": 498, "symmetry": "Ag", "relative_intensity": null, "raman_active": true, "kinetic_energy": "O 71%, P 20%", "motion": "bends H₄B₂P₄O₁₈ groups"}, {"frequency_cm-1": 501, "symmetry": "Au (∥ b)", "relative_intensity": 0, "raman_active": false, "kinetic_energy": "O 77%, P 17%", "motion": "bends H₄B₂P₄O₁₈ groups"}, {"frequency_cm-1": 501, "symmetry": "Bg", "relative_intensity": null, "raman_active": true, "kinetic_energy": "O 72%, P 19%", "motion": "bends H₄B₂P₄O₁₈ groups"}, {"frequency_cm-1": 502, "symmetry": "Ag", "relative_intensity": null, "raman_active": true, "kinetic_energy": "O 67%, P 25%", "motion": "bends H₄B₂P₄O₁₈ groups"}, {"frequency_cm-1": 507, "symmetry": "Bg", "relative_intensity": null, "raman_active": true, "kinetic_energy": "O 64%, P 25%", "motion": "bends H₄B₂P₄O₁₈ groups"}, {"frequency_cm-1": 508, "symmetry": "Bu (⊥ b)", "relative_intensity": 0, "raman_active": false, "kinetic_energy": "O 76%, P 17%", "motion": "bends H₄B₂P₄O₁₈ groups"}, {"frequency_cm-1": 512, "symmetry": "Au (∥ b)", "relative_intensity": 3, "raman_active": false, "kinetic_energy": "O 78%", "motion": "bends H₄B₂P₄O₁₈ groups"}, {"frequency_cm-1": 516, "symmetry": "Bu (⊥ b)", "relative_intensity": 13, "raman_active": false, "kinetic_energy": "O 74%, P 19%", "motion": "bends H₄B₂P₄O₁₈ groups"}, {"frequency_cm-1": 526, "symmetry": "Bu (⊥ b)", "relative_intensity": 1, "raman_active": false, "kinetic_energy": "O 85%", "motion": "bends H₄B₂P₄O₁₈ groups"}, {"frequency_cm-1": 529, "symmetry": "Bg", "relative_intensity": null, "raman_active": true, "kinetic_energy": "O 76%", "motion": "bends H₄B₂P₄O₁₈ groups"}, {"frequency_cm-1": 534, "symmetry": "Au (∥ b)", "relative_intensity": 0, "raman_active": false, "kinetic_energy": "O 76%", "motion": "bends H₄B₂P₄O₁₈ groups"}, {"frequency_cm-1": 536, "symmetry": "Ag", "relative_intensity": null, "raman_active": true, "kinetic_energy": "O 68%, P 22%", "motion": "bends H₄B₂P₄O₁₈ groups"}, {"frequency_cm-1": 539, "symmetry": "Ag", "relative_intensity": null, "raman_active": true, "kinetic_energy": "O 78%, P 15%", "motion": "bends H₄B₂P₄O₁₈ groups"}, {"frequency_cm-1": 544, "symmetry": "Bg", "relative_intensity": null, "raman_active": true, "kinetic_energy": "O 73%, P 21%", "motion": "bends H₄B₂P₄O₁₈ groups"}, {"frequency_cm-1": 557, "symmetry": "Au (∥ b)", "relative_intensity": 4, "raman_active": false, "kinetic_energy": "O 78%, P 18%", "motion": "bends H₄B₂P₄O₁₈ groups"}, {"frequency_cm-1": 561, "symmetry": "Bu (⊥ b)", "relative_intensity": 2, "raman_active": false, "kinetic_energy": "O 80%, P 16%", "motion": "bends H₄B₂P₄O₁₈ groups"}, {"frequency_cm-1": 571, "symmetry": "Ag", "relative_intensity": null, "raman_active": true, "kinetic_energy": "O 73%, P 21%", "motion": "bends H₄B₂P₄O₁₈ groups"}, {"frequency_cm-1": 577, "symmetry": "Bu (⊥ b)", "relative_intensity": 0, "raman_active": false, "kinetic_energy": "O 69%, P 27%", "motion": "bends H₄B₂P₄O₁₈ groups"}, {"frequency_cm-1": 580, "symmetry": "Bg", "relative_intensity": null, "raman_active": true, "kinetic_energy": "O 72%, P 25%", "motion": "bends H₄B₂P₄O₁₈ groups"}, {"frequency_cm-1": 582, "symmetry": "Au (∥ b)", "relative_intensity": 0, "raman_active": false, "kinetic_energy": "O 65%, P 24%", "motion": "bends H₄B₂P₄O₁₈ groups"}, {"frequency_cm-1": 588, "symmetry": "Ag", "relative_intensity": null, "raman_active": true, "kinetic_energy": "O 62%, P 23%", "motion": "bends H₄B₂P₄O₁₈ groups"}, {"frequency_cm-1": 589, "symmetry": "Bg", "relative_intensity": null, "raman_active": true, "kinetic_energy": "O 68%, P 18%", "motion": "bends H₄B₂P₄O₁₈ groups"}, {"frequency_cm-1": 593, "symmetry": "Au (∥ b)", "relative_intensity": 2, "raman_active": false, "kinetic_energy": "O 74%, P 20%", "motion": "bends H₄B₂P₄O₁₈ groups"}, {"frequency_cm-1": 600, "symmetry": "Bu (⊥ b)", "relative_intensity": 0, "raman_active": false, "kinetic_energy": "O 70%, P 20%", "motion": "bends H₄B₂P₄O₁₈ groups"}, {"frequency_cm-1": 620, "symmetry": "Bu (⊥ b)", "relative_intensity": 0, "raman_active": false, "kinetic_energy": "H 55%, O 38%", "motion": "bends H₄B₂P₄O₁₈ groups"}, {"frequency_cm-1": 621, "symmetry": "Bg", "relative_intensity": null, "raman_active": true, "kinetic_energy": "H 56%, O 39%", "motion": "bends H₄B₂P₄O₁₈ groups"}, {"frequency_cm-1": 622, "symmetry": "Ag", "relative_intensity": null, "raman_active": true, "kinetic_energy": "H 51%, O 41%", "motion": "bends H₄B₂P₄O₁₈ groups"}, {"frequency_cm-1": 629, "symmetry": "Au (∥ b)", "relative_intensity": 0, "raman_active": false, "kinetic_energy": "H 62%, O 34%", "motion": "bends H₄B₂P₄O₁₈ groups"}, {"frequency_cm-1": 637, "symmetry": "Au (∥ b)", "relative_intensity": 0, "raman_active": false, "kinetic_energy": "O 64%, H 23%", "motion": "bends H₄B₂P₄O₁₈ groups"}, {"frequency_cm-1": 647, "symmetry": "Ag", "relative_intensity": null, "raman_active": true, "kinetic_energy": "O 67%, H 27%", "motion": "bends H₄B₂P₄O₁₈ groups"}, {"frequency_cm-1": 651, "symmetry": "Bu (⊥ b)", "relative_intensity": 5, "raman_active": false, "kinetic_energy": "O 57%, H 35%", "motion": "bends H₄B₂P₄O₁₈ groups"}, {"frequency_cm-1": 651, "symmetry": "Bg", "relative_intensity": null, "raman_active": true, "kinetic_energy": "O 67%, H 25%", "motion": "bends H₄B₂P₄O₁₈ groups"}, {"frequency_cm-1": 689, "symmetry": "Bg", "relative_intensity": null, "raman_active": true, "kinetic_energy": "O 81%"}, {"frequency_cm-1": 692, "symmetry": "Ag", "relative_intensity": null, "raman_active": true, "kinetic_energy": "O 81%"}, {"frequency_cm-1": 718, "symmetry": "Bu (⊥ b)", "relative_intensity": 5, "raman_active": false, "kinetic_energy": "O 69%, P 23%"}, {"frequency_cm-1": 718, "symmetry": "Au (∥ b)", "relative_intensity": 1, "raman_active": false, "kinetic_energy": "O 72%, P 20%"}, {"frequency_cm-1": 832, "symmetry": "Bu (⊥ b)", "relative_intensity": 14, "raman_active": false, "kinetic_energy": "O 51%, B 38%"}, {"frequency_cm-1": 837, "symmetry": "Au (∥ b)", "relative_intensity": 3, "raman_active": false, "kinetic_energy": "O 45%, B 41%"}, {"frequency_cm-1": 853, "symmetry": "Bg", "relative_intensity": null, "raman_active": true, "kinetic_energy": "O 54%, B 32%", "motion": "stretches P–O"}, {"frequency_cm-1": 854, "symmetry": "Ag", "relative_intensity": null, "raman_active": true, "kinetic_energy": "O 51%, B 31%", "motion": "stretches P–O"}, {"frequency_cm-1": 863, "symmetry": "Bu (⊥ b)", "relative_intensity": 2, "raman_active": false, "kinetic_energy": "H 67%", "motion": "bends H₄B₂P₄O₁₈ groups"}, {"frequency_cm-1": 866, "symmetry": "Au (∥ b)", "relative_intensity": 0, "raman_active": false, "kinetic_energy": "H 40%, O 29%, B 25%"}, {"frequency_cm-1": 867, "symmetry": "Bg", "relative_intensity": null, "raman_active": true, "kinetic_energy": "H 79%", "motion": "bends H₄B₂P₄O₁₈ groups"}, {"frequency_cm-1": 868, "symmetry": "Ag", "relative_intensity": null, "raman_active": true, "kinetic_energy": "H 80%", "motion": "bends H₄B₂P₄O₁₈ groups"}, {"frequency_cm-1": 874, "symmetry": "Bu (⊥ b)", "relative_intensity": 3, "raman_active": false, "kinetic_energy": "O 44%, H 24%, B 23%"}, {"frequency_cm-1": 881, "symmetry": "Au (∥ b)", "relative_intensity": 0, "raman_active": false, "kinetic_energy": "H 46%, O 34%"}, {"frequency_cm-1": 908, "symmetry": "Bg", "relative_intensity": null, "raman_active": true, "kinetic_energy": "O 59%, P 30%", "motion": "stretches P–O"}, {"frequency_cm-1": 912, "symmetry": "Ag", "relative_intensity": null, "raman_active": true, "kinetic_energy": "O 61%, P 27%", "motion": "stretches P–O antisymmetrically"}, {"frequency_cm-1": 935, "symmetry": "Ag", "relative_intensity": null, "raman_active": true, "kinetic_energy": "B 45%, O 44%", "motion": "stretches B–O antisymmetrically"}, {"frequency_cm-1": 936, "symmetry": "Bg", "relative_intensity": null, "raman_active": true, "kinetic_energy": "O 45%, B 40%", "motion": "stretches B–O antisymmetrically"}, {"frequency_cm-1": 936, "symmetry": "Au (∥ b)", "relative_intensity": 17, "raman_active": false, "kinetic_energy": "O 62%, B 18%, P 16%", "motion": "stretches P–O"}, {"frequency_cm-1": 944, "symmetry": "Bu (⊥ b)", "relative_intensity": 41, "raman_active": false, "kinetic_energy": "O 62%, B 25%"}, {"frequency_cm-1": 953, "symmetry": "Au (∥ b)", "relative_intensity": 9, "raman_active": false, "kinetic_energy": "O 48%, P 30%, B 20%", "motion": "stretches P–O"}, {"frequency_cm-1": 963, "symmetry": "Ag", "relative_intensity": null, "raman_active": true, "kinetic_energy": "O 56%, B 25%", "motion": "stretches P–O"}, {"frequency_cm-1": 970, "symmetry": "Bg", "relative_intensity": null, "raman_active": true, "kinetic_energy": "O 64%, B 19%", "motion": "stretches P–O"}, {"frequency_cm-1": 972, "symmetry": "Bu (⊥ b)", "relative_intensity": 10, "raman_active": false, "kinetic_energy": "O 52%, P 35%", "motion": "stretches P–O antisymmetrically"}, {"frequency_cm-1": 975, "symmetry": "Ag", "relative_intensity": null, "raman_active": true, "kinetic_energy": "O 64%, P 21%", "motion": "stretches P–O antisymmetrically"}, {"frequency_cm-1": 984, "symmetry": "Bg", "relative_intensity": null, "raman_active": true, "kinetic_energy": "O 62%, B 17%, P 17%", "motion": "stretches P–O antisymmetrically"}, {"frequency_cm-1": 996, "symmetry": "Ag", "relative_intensity": null, "raman_active": true, "kinetic_energy": "O 46%, B 35%, P 18%", "motion": "stretches P–O"}, {"frequency_cm-1": 999, "symmetry": "Au (∥ b)", "relative_intensity": 8, "raman_active": false, "kinetic_energy": "O 71%, P 22%", "motion": "stretches P–O"}, {"frequency_cm-1": 1006, "symmetry": "Bg", "relative_intensity": null, "raman_active": true, "kinetic_energy": "O 40%, B 38%, P 19%", "motion": "stretches P–O"}, {"frequency_cm-1": 1008, "symmetry": "Bu (⊥ b)", "relative_intensity": 21, "raman_active": false, "kinetic_energy": "O 72%, P 24%", "motion": "stretches P–O"}, {"frequency_cm-1": 1035, "symmetry": "Bu (⊥ b)", "relative_intensity": 16, "raman_active": false, "kinetic_energy": "B 60%, O 32%", "motion": "stretches B–O antisymmetrically"}, {"frequency_cm-1": 1038, "symmetry": "Au (∥ b)", "relative_intensity": 0, "raman_active": false, "kinetic_energy": "B 55%, O 36%", "motion": "stretches B–O antisymmetrically"}, {"frequency_cm-1": 1055, "symmetry": "Bu (⊥ b)", "relative_intensity": 4, "raman_active": false, "kinetic_energy": "O 60%, P 25%", "motion": "stretches P–O"}, {"frequency_cm-1": 1058, "symmetry": "Au (∥ b)", "relative_intensity": 8, "raman_active": false, "kinetic_energy": "O 55%, P 26%, B 15%", "motion": "stretches P–O"}, {"frequency_cm-1": 1064, "symmetry": "Au (∥ b)", "relative_intensity": 12, "raman_active": false, "kinetic_energy": "O 61%, P 16%", "motion": "stretches P–O"}, {"frequency_cm-1": 1072, "symmetry": "Bu (⊥ b)", "relative_intensity": 13, "raman_active": false, "kinetic_energy": "O 58%, B 20%, P 15%", "motion": "stretches P–O symmetrically"}, {"frequency_cm-1": 1074, "symmetry": "Ag", "relative_intensity": null, "raman_active": true, "kinetic_energy": "O 56%, P 29%", "motion": "stretches P–O"}, {"frequency_cm-1": 1077, "symmetry": "Bg", "relative_intensity": null, "raman_active": true, "kinetic_energy": "O 59%, P 19%, B 19%", "motion": "stretches P–O"}, {"frequency_cm-1": 1079, "symmetry": "Ag", "relative_intensity": null, "raman_active": true, "kinetic_energy": "O 61%, B 27%", "motion": "stretches B–O antisymmetrically"}, {"frequency_cm-1": 1105, "symmetry": "Bg", "relative_intensity": null, "raman_active": true, "kinetic_energy": "O 60%, B 22%, P 16%"}, {"frequency_cm-1": 1110, "symmetry": "Ag", "relative_intensity": null, "raman_active": true, "kinetic_energy": "O 66%, P 26%", "motion": "stretches P–O"}, {"frequency_cm-1": 1116, "symmetry": "Au (∥ b)", "relative_intensity": 2, "raman_active": false, "kinetic_energy": "O 67%, P 25%", "motion": "stretches P–O"}, {"frequency_cm-1": 1122, "symmetry": "Bg", "relative_intensity": null, "raman_active": true, "kinetic_energy": "O 59%, P 33%", "motion": "stretches P–O"}, {"frequency_cm-1": 1123, "symmetry": "Bu (⊥ b)", "relative_intensity": 2, "raman_active": false, "kinetic_energy": "O 66%, P 29%", "motion": "stretches P–O antisymmetrically"}, {"frequency_cm-1": 1149, "symmetry": "Ag", "relative_intensity": null, "raman_active": true, "kinetic_energy": "O 55%, P 41%", "motion": "stretches P–O antisymmetrically"}, {"frequency_cm-1": 1150, "symmetry": "Bu (⊥ b)", "relative_intensity": 32, "raman_active": false, "kinetic_energy": "O 52%, P 32%", "motion": "stretches P–O antisymmetrically"}, {"frequency_cm-1": 1150, "symmetry": "Au (∥ b)", "relative_intensity": 3, "raman_active": false, "kinetic_energy": "O 57%, P 40%", "motion": "stretches P–O antisymmetrically"}, {"frequency_cm-1": 1155, "symmetry": "Bg", "relative_intensity": null, "raman_active": true, "kinetic_energy": "O 56%, P 41%", "motion": "stretches P–O antisymmetrically"}, {"frequency_cm-1": 1186, "symmetry": "Bu (⊥ b)", "relative_intensity": 2, "raman_active": false, "kinetic_energy": "O 57%, P 35%", "motion": "stretches P–O"}, {"frequency_cm-1": 1195, "symmetry": "Ag", "relative_intensity": null, "raman_active": true, "kinetic_energy": "O 43%, H 28%, P 22%", "motion": "stretches P–O"}, {"frequency_cm-1": 1212, "symmetry": "Bg", "relative_intensity": null, "raman_active": true, "kinetic_energy": "H 44%, O 34%, P 15%"}, {"frequency_cm-1": 1217, "symmetry": "Ag", "relative_intensity": null, "raman_active": true, "kinetic_energy": "H 49%, O 30%", "motion": "bends H₄B₂P₄O₁₈ groups"}, {"frequency_cm-1": 1219, "symmetry": "Au (∥ b)", "relative_intensity": 6, "raman_active": false, "kinetic_energy": "O 60%, P 36%", "motion": "stretches P–O antisymmetrically"}, {"frequency_cm-1": 1237, "symmetry": "Au (∥ b)", "relative_intensity": 8, "raman_active": false, "kinetic_energy": "H 64%, O 17%, B 16%", "motion": "bends H₄B₂P₄O₁₈ groups"}, {"frequency_cm-1": 1237, "symmetry": "Bu (⊥ b)", "relative_intensity": 11, "raman_active": false, "kinetic_energy": "H 53%, O 23%, B 19%", "motion": "bends H₄B₂P₄O₁₈ groups"}, {"frequency_cm-1": 1246, "symmetry": "Bg", "relative_intensity": null, "raman_active": true, "kinetic_energy": "O 40%, H 30%, P 25%", "motion": "stretches P–O antisymmetrically"}, {"frequency_cm-1": 1320, "symmetry": "Au (∥ b)", "relative_intensity": 2, "raman_active": false, "kinetic_energy": "H 91%", "motion": "bends H₄B₂P₄O₁₈ groups"}, {"frequency_cm-1": 1321, "symmetry": "Bu (⊥ b)", "relative_intensity": 4, "raman_active": false, "kinetic_energy": "H 89%", "motion": "bends H₄B₂P₄O₁₈ groups"}, {"frequency_cm-1": 1322, "symmetry": "Ag", "relative_intensity": null, "raman_active": true, "kinetic_energy": "H 89%", "motion": "bends H₄B₂P₄O₁₈ groups"}, {"frequency_cm-1": 1327, "symmetry": "Bg", "relative_intensity": null, "raman_active": true, "kinetic_energy": "H 88%", "motion": "bends H₄B₂P₄O₁₈ groups"}, {"frequency_cm-1": 2856, "symmetry": "Au (∥ b)", "relative_intensity": 8, "raman_active": false, "kinetic_energy": "H 93%", "motion": "stretches O–H"}, {"frequency_cm-1": 2857, "symmetry": "Bu (⊥ b)", "relative_intensity": 100, "raman_active": false, "kinetic_energy": "H 93%", "motion": "stretches O–H"}, {"frequency_cm-1": 2857, "symmetry": "Bg", "relative_intensity": null, "raman_active": true, "kinetic_energy": "H 93%", "motion": "stretches O–H"}, {"frequency_cm-1": 2859, "symmetry": "Ag", "relative_intensity": null, "raman_active": true, "kinetic_energy": "H 93%", "motion": "stretches O–H"}, {"frequency_cm-1": 3576, "symmetry": "Ag", "relative_intensity": null, "raman_active": true, "kinetic_energy": "H 94%", "motion": "stretches O–H"}, {"frequency_cm-1": 3577, "symmetry": "Au (∥ b)", "relative_intensity": 29, "raman_active": false, "kinetic_energy": "H 94%", "motion": "stretches O–H"}, {"frequency_cm-1": 3585, "symmetry": "Bu (⊥ b)", "relative_intensity": 7, "raman_active": false, "kinetic_energy": "H 94%", "motion": "stretches O–H"}, {"frequency_cm-1": 3592, "symmetry": "Bg", "relative_intensity": null, "raman_active": true, "kinetic_energy": "H 94%", "motion": "stretches O–H"}]}, "ground_state": {"method": "r²SCAN+U", "program": "dft", "energy_above_hull_meV_per_atom": 0, "magnetic_order": "ferromagnetic", "kind_of_order_is_decided_in_this_method": false}, "notes_on_the_results": {"notes": ["The Born charges, as means over directions and each element's atoms, are 1.15 for Na, 2.29 for Co, 0.69 for H, 2.49 for B, 3.46 for P and −1.58 for O. A line's dipole needn't follow from the mean Born charges, since their principal values run from 0.29 to 1.83 for H, from 2.85 to 4.17 for P and from −2.75 to −0.79 for O.", "A proton lies in a short hydrogen bond, which harmonic vibrations describe poorly.", "The remaining notes are on the crystal's structure and ground state.", "The magnetic order is undecided, since the lowest states are too close to rank with confidence."]}, "run_times": {"this_property": ["r²SCAN+U finite-difference Γ-point phonons with their ground state (64 atoms, 12 k-points, spin-polarised): 59 min on 16 vCPUs (Intel Xeon).", "r²SCAN+U single point with Berry-phase polarisation, 97 runs (64 atoms, 24 k-points, spin-polarised): 38 s to 2.7 min each on 16 vCPUs, summing to 2.1 h.", "HSE06 single point (64 atoms, 6 k-points, spin-polarised): 26 min on 16 vCPUs (Intel Xeon).", "HSE06 DFPT permittivity and Born charges with their ground state (64 atoms, 6 k-points, further k-points of its own for the field's response, spin-polarised): 22 min on 32 vCPUs (Intel Xeon).", "Together these used 68 vCPU-hours."]}}